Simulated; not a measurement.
{"formula": "Bi1.267Sb0.733Te3", "space_group": "R-3m", "property": "random alloy", "of": {"alloy": "(Bi1-xSbx)2Te3", "x": 0.367}, "method": {"name": "r²SCAN+rVV10 on a special quasirandom cell of 75 atoms, at 0 K and without the entropy of mixing; the gap is HSE06's without spin–orbit coupling, self-consistent on one k-point, plus what a dense mesh adds in the end members, and with degenerate band edges averaged", "program": "The DFT code, and icet 4.0 for the arrangement", "known_error": "In our tests on 56 compounds of Tl, Pb or Bi, HSE06 without spin–orbit coupling missed the measured gap by 0.5 eV on average, and was usually too wide; in 15 alloys, mostly of tetrahedral semiconductors, its bowing was 0.2 eV off on average."}, "notes": ["A point with no name holds a band edge of an end member, and in the alloy may lie on a valley's slope.", "The distances are means over each shared site's 6 nearest atoms.", "The formation energy is relative to rhombohedral Bi, rhombohedral Sb and trigonal Te.", "Our list of phases has no other structure of this formula, so none was compared.", "Coordinates of k are in the reciprocal axes of the conventional cell."], "structure": {"cell": {"a": 4.355, "c": 31.274}, "sites": [[{"Bi": 0.633, "Sb": 0.367}, "6c", 0, 0, 0.3979], ["Te", "3a", 0, 0, 0], ["Te", "6c", 0, 0, 0.2142]], "relaxed_in": "r²SCAN+rVV10", "starting_structure": "one between the relaxed Bi2Te3 and Sb2Te3, both begun in the structure of Bi2Te3, which is a measured one from the Crystallography Open Database"}, "values": {"band_gap_eV": 0.67, "band_gap_with_spin_orbit_eV": null, "gap_type": "direct", "valence_top_at": "Γ", "conduction_bottom_at": "Γ", "gaps_to_the_conduction_edge_at_other_points_eV": {"near k = (0, 0.07, 1.04)": 0.86, "zone-boundary point k = (0.5, 0, 0.5)": 0.96, "near k = (0.07, 0.07, 0)": 0.97, "near k = (0.23, 0, 0.8)": 1.06}, "bowing_at_this_x_eV": 0.14, "end_members_gaps_in_this_structure_eV": {"Bi2Te3": 0.86, "Sb2Te3": 0.43}, "mixing_energy_meV_per_atom": 1.3, "interaction_parameter_eV_per_shared_site": 0.014, "formation_energy_eV_per_atom": -0.219, "density_g_per_cm3": 7.14, "volume_Å3_per_atom": 34.25, "volume_above_vegards_law_percent": 0.0, "mean_nearest_neighbour_distances_Å": {"Bi–Te": 3.15, "Sb–Te": 3.1}}, "ground_state": {"method": "r²SCAN+rVV10", "program": "dft", "energy_above_hull_meV_per_atom": 1}, "notes_on_the_results": {"notes": ["The gap with spin–orbit coupling has no value, since the coupling may have inverted r²SCAN+rVV10's bands, whose gap is 0.51 eV without it. Taken as it stands, the coupling's change of −0.22 eV would give 0.45 eV.", "The structure is the supercell's average, in Bi2Te3's symmetry, and the atoms lie up to 0.11 Å from its sites. A learned potential took the relaxation's first steps, and DFT finished it."]}, "run_times": {"this_property": ["r²SCAN+rVV10 single point, 8 runs (5 atoms): from 10 s (100 k-points) to 22 s (64 k-points, spin-polarised) on 4 vCPUs, summing to 2.1 min.", "r²SCAN+rVV10 relaxation, 5 runs (5 atoms): from 28 s (64 k-points, 5 steps) to 67 s (121 k-points, 10 steps) on 4 vCPUs, summing to 4.2 min.", "r²SCAN+rVV10 relaxation, 3 runs: from 31 s (5 atoms, 338 k-points, 8 steps) to 44 min (75 atoms, 2×2×2 k-mesh, 8 steps) on 16 vCPUs (Intel Xeon), summing to 45 min.", "r²SCAN+rVV10 single point with band energies, 7 runs (5 atoms): from 8 s (144 k-points, bands at 23 k-points) to 20 s (144 k-points, bands at 94 k-points) on 4 vCPUs, summing to 88 s.", "r²SCAN+rVV10 single point with band energies (75 atoms, 1 k-point, bands at 13 k-points): 14 min on 16 vCPUs (Intel Xeon).", "r²SCAN+rVV10+SOC single point with band energies, 3 runs (5 atoms): from 28 s (100 k-points, bands at 6 k-points) to 61 s (15 k-points, bands at 7 k-points) on 4 vCPUs (Intel Xeon), summing to 2.5 min.", "r²SCAN+rVV10+SOC single point with band energies (5 atoms, 100 k-points, with a search for the band edges): 66 s on 16 vCPUs (Intel Xeon).", "r²SCAN+rVV10+SOC single point with band energies (75 atoms, 1 k-point, bands at 1 k-point): 11 min on 32 vCPUs (AMD EPYC).", "The learned potential PET-MAD, first guess at the structure, which DFT may not use (5 atoms): 10 s on 4 vCPUs (Intel Xeon).", "The learned potential PET-MAD, relaxations of the shaken end members, with the choice of their supercell (75 atoms): 55 s on 4 vCPUs (AMD EPYC).", "HSE06 single point with band energies, 4 runs (5 atoms, bands at 7 k-points): from 48 s (100 k-points) to 99 s (15 k-points) on 16 vCPUs, summing to 5.2 min.", "icet and the learned potential PET-MAD, search for a special quasirandom structure, and its relaxation to start DFT from (75 atoms): 37 s on 4 vCPUs (Intel Xeon).", "HSE06 single point with unfolded bands (75 atoms, 1 k-point, bands at 5 k-points): 24 min on 32 vCPUs (AMD EPYC).", "Together these used 37 vCPU-hours.", "Of these, the runs added for a random alloy's supercell used 37 vCPU-hours.", "Its runs, timed or not, include those on its pure end members."]}}